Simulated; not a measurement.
{"formula": "Ca8Au3As2", "space_group": "Cmmm", "property": "Bader charges", "method": {"name": "r²SCAN, with Bader's analysis of the density", "program": "our DFT code", "known_error": "In our tests on over 100 crystals, our DFT code's and VASP's mean charges of an element differed by 0.01 e in the median, and by about 0.3 e at most, in perchlorates, where our DFT code's match a calculation with all the electrons."}, "notes": ["Sites are numbered by element in the order of the structure's list, and are given only where an element's atoms differ by 0.05 e or more.", "A Bader charge is not an oxidation state: in a salt it's usually smaller, and in an alloy it also counts how the atoms share the space.", "Our own script averages the atoms' charges, and gives any maximum of the density on a bond between two like atoms of a non-metal or metalloid to those atoms.", "Electrons between the atoms, as in an electride, count as an atom's unless the density has a maximum there.", "The values leave out spin–orbit coupling."], "structure": {"cell": {"a": 10.021, "b": 14.602, "c": 4.968}, "sites": [["Ca", "4i", 0, 0.124, 0], ["Ca", "4i", 0, 0.374, 0], ["Ca", "8q", 0.2488, 0.3747, 0.5], ["Au", "2c", 0.5, 0, 0.5], ["Au", "4g", 0.2497, 0, 0], ["As", "4j", 0, 0.2454, 0.5]], "relaxed_in": "r²SCAN", "starting_structure": "a calculated one from the Alexandria database"}, "values": {"mean_charges_e": {"Ca": 1.34, "Au": -2.1, "As": -2.23}, "charges_of_unlike_sites_e": {"Au1": -1.39, "Au2": -2.45}, "mean_basin_volumes_Å3": {"Ca": 16.2, "Au": 45.8, "As": 48.3}}, "ground_state": {"method": "r²SCAN", "program": "our DFT code", "energy_above_hull_meV_per_atom": 77, "magnetic_order": "none"}, "run_times": {"this_property": ["Our DFT code, r²SCAN single point with Bader charges (13 atoms, 250 k-points): 16 s on 16 vCPUs (AMD EPYC)."]}}